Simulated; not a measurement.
{"series": "Exchange of hydroxide, oxide or water for H₃PO₄, to give Hf(IV) with n × phosphate, at a net charge of +2", "what_changes": "the number of ligands, n", "about": "These values are gathered from the members' own records, and the series may have further members that aren't given here. A pair of members is compared in the methods that have both. The methods disagree on it if two put it in opposite orders, each by more than any stated margin, and it's otherwise too close to tell if one is within that margin. Signs are counted likewise. A percentage is null where the mean size is within the margin. Agreement between methods doesn't show that they're right.", "quantities": [{"quantity": "log₁₀ K of exchange, with 12 outer waters", "methods_and_checks": ["Single points in def2-TZVPD and SMD water, with any CCSD(T) in a local approximation (DLPNO) and near its basis limit, on B3LYP-D4's structures and vibrations of the lowest forms that a learned potential proposed, at 25 °C. Any CCSD(T) has ωB97M-V's outer waters. All methods share their arrangements, which scatter by about 6 kJ/mol a solute, so small differences between members may be chance. We found too few measured constants of this sort to check it. As a rough guide, this is the check of our binding constants. Against 553 binding constants that were measured, or follow from measured constants, ωB97M-V's values with 12 outer waters were 2.5 powers of ten off on average (50% of their mean size), with a mean error of +1.8."], "members": [{"member": "n = 1", "note": "[Hf(OH)₂(H₂O)₆]²⁺ + H₃PO₄ ⇌ [Hf(HPO₄)(H₂O)₆]²⁺ + 2 H₂O.", "ωB97M-V": 7.4, "PBE0-D3(BJ)": 7.0, "r²SCAN-D4": 4.8, "CCSD(T)": 8.6}, {"member": "n = 2", "note": "[Hf(HPO₄)(H₂O)₆]²⁺ + H₃PO₄ ⇌ [Hf(H₂PO₄)₂(H₂O)₆]²⁺.", "ωB97M-V": 1.3, "PBE0-D3(BJ)": -0.8, "r²SCAN-D4": -1.1}], "agreement": {"margin": 0.5, "all methods": {"on_each_member's_sign": {"agree": 1, "disagree": 1}, "on_each_pair's_order": {"agree": 1, "disagree": 0}}, "PBE0-D3(BJ) against ωB97M-V": {"on_each_member's_sign": {"agree": 1, "disagree": 1}, "on_each_pair's_order": {"agree": 1, "disagree": 0}, "mean_difference": -1.25, "mean_absolute_difference_as_percent_of_the_mean_size": 28.7, "mean_absolute_difference_in_changes_between_members_as_percent_of_their_mean_size": 27.9}, "r²SCAN-D4 against ωB97M-V": {"on_each_member's_sign": {"agree": 1, "disagree": 1}, "on_each_pair's_order": {"agree": 1, "disagree": 0}, "mean_difference": -2.5, "mean_absolute_difference_as_percent_of_the_mean_size": 57.5, "mean_absolute_difference_in_changes_between_members_as_percent_of_their_mean_size": 3.3}}}, {"quantity": "log₁₀ K of exchange, with no outer waters", "methods_and_checks": ["Single points in def2-TZVPD and SMD water, with any CCSD(T) in a local approximation (DLPNO) and near its basis limit, on B3LYP-D4's structures and vibrations of the lowest forms that a learned potential proposed, at 25 °C. Each species' form was chosen by ωB97M-V, allowing for outer waters, and so needn't be its lowest without them, or in another method. We found too few measured constants of this sort to check it. As a rough guide, this is the check of our binding constants. Against 553 binding constants that were measured, or follow from measured constants, ωB97M-V's values with no outer waters were 9.3 powers of ten off on average (185% of their mean size), with a mean error of +9.3."], "members": [{"member": "n = 1", "note": "[Hf(OH)₂(H₂O)₆]²⁺ + H₃PO₄ ⇌ [Hf(HPO₄)(H₂O)₆]²⁺ + 2 H₂O.", "ωB97M-V": 8.3, "PBE0-D3(BJ)": 8.9, "r²SCAN-D4": 7.5, "LC-ωPBE-D3(BJ)": 10.0, "CCSD(T)": 9.6}, {"member": "n = 2", "note": "[Hf(HPO₄)(H₂O)₆]²⁺ + H₃PO₄ ⇌ [Hf(H₂PO₄)₂(H₂O)₆]²⁺.", "ωB97M-V": 6.8, "PBE0-D3(BJ)": 7.5, "r²SCAN-D4": 7.1, "LC-ωPBE-D3(BJ)": 7.3}], "agreement": {"margin": 0.5, "all methods": {"on_each_member's_sign": {"agree": 2, "disagree": 0}, "on_each_pair's_order": {"agree": 0, "disagree": 0, "too_close_to_tell": 1}}, "PBE0-D3(BJ) against ωB97M-V": {"on_each_member's_sign": {"agree": 2, "disagree": 0}, "on_each_pair's_order": {"agree": 1, "disagree": 0}, "mean_difference": 0.65, "mean_absolute_difference_as_percent_of_the_mean_size": 8.6, "mean_absolute_difference_in_changes_between_members_as_percent_of_their_mean_size": 6.7}, "r²SCAN-D4 against ωB97M-V": {"on_each_member's_sign": {"agree": 2, "disagree": 0}, "on_each_pair's_order": {"agree": 0, "disagree": 0, "too_close_to_tell": 1}, "mean_difference": -0.25, "mean_absolute_difference_as_percent_of_the_mean_size": 7.3, "mean_absolute_difference_in_changes_between_members_as_percent_of_their_mean_size": 73.3}, "LC-ωPBE-D3(BJ) against ωB97M-V": {"on_each_member's_sign": {"agree": 2, "disagree": 0}, "on_each_pair's_order": {"agree": 1, "disagree": 0}, "mean_difference": 1.1, "mean_absolute_difference_as_percent_of_the_mean_size": 14.6, "mean_absolute_difference_in_changes_between_members_as_percent_of_their_mean_size": 80.0}}}, {"quantity": "the product's shortest bond from the centre to that ligand, in Å", "methods_and_checks": ["B3LYP-D4 in C-PCM water, with no outer waters. Each species' form was chosen by ωB97M-V, allowing for outer waters, and so needn't be its lowest without them, or in another method."], "members": [{"member": "n = 1", "note": "In [Hf(HPO₄)(H₂O)₆]²⁺.", "B3LYP-D4": 2.117}, {"member": "n = 2", "note": "In [Hf(H₂PO₄)₂(H₂O)₆]²⁺.", "B3LYP-D4": 2.063}]}]}